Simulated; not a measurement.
{"series": "N at the O vacancy of amorphous Al₂O₃ in a stack of amorphous Al₂O₃ on amorphous InGa₃Zn₂O₈, by its depth at interface 1, amorphous InGa₃Zn₂O₈ under amorphous Al₂O₃", "what_changes": "its depth, and with it the local bonds and strain, which differ from site to site", "about": "These values are gathered from the members' own records, and the series may have further members that aren't given here. A pair of members is compared in the methods that have both. The methods disagree on it if two put it in opposite orders, each by more than any stated margin, and it's otherwise too close to tell if one is within that margin. Signs are counted likewise. A percentage is null where the mean size is within the margin. Agreement between methods doesn't show that they're right.", "quantities": [{"quantity": "the binding energy against the free atoms or radicals, in eV, with the Fermi level at mid-gap in amorphous InGa₃Zn₂O₈", "methods_and_checks": ["Plane-wave PAW DFT, with waves that fade out about a cutoff of 510 eV and end at 561, the one k-point (¼, ¼, ¼) and 0.01 eV of Gaussian smearing. The meta-GGA r²SCAN and the screened hybrid HSE06 each relaxed all the atoms, at a fixed lattice. The learned potential PET-MAD proposed the forms. Each defect is in its lowest held charge, and a group such as OH is whole unless a note says otherwise. A layer's band edges are calculated apart, in the same functional on a k-mesh, and lined up by the potential at its inner atoms. They are the bulk material's, and lack a thin layer's confinement, though a monolayer's are those of the lone sheet. A crystal's have r²SCAN's shift from spin–orbit coupling, which nothing else has, and a glass's lie in the tails of its bands. Against 10 measured activation energies of H₂'s reaction with dangling bonds and of the H's loss, with zero-point terms, HSE06 was 0.35 eV off on average (16% of their size). That missed our marks, but beat predicting no change between like cases. The others' mean misses were: HISS 0.36 eV (17%), r²SCAN 0.39 eV (18%). At the Si and Ge of a channel, its barriers counted from H₂ in the gas were on average 0.33 eV too low (21%), and its energies to free an H atom 0.48 eV too high (18%). Some of the measured barriers count from H₂ dissolved in the oxide, which could move that first error by 0.1 eV (6%) either way. Those are all in Si, SiGe, SiC or SiO₂, and no other material's, passivant's or step's energy was checked. r²SCAN's anharmonic X–H stretches were on average 2.6% from 12 measured ones, some of them on free surfaces. That failed our check, as it did no better between like cases than predicting no change. Against 10 measured levels of dangling bonds at Si and SiC under SiO₂, HSE06 was 0.58 eV off on average (28% of the gap). That failed our check, as it did no better between like cases than predicting no change. On Si its +1/0 levels were on average 0.31 eV too low (28%), and its 0/−1 levels 0.13 eV too high (12%). On SiC those of a C adatom over a second-layer C, which may not be the measured centre, were 2.01 eV too high (62%). Against 46 measured levels of main-group defects in bulk crystals, placed in the middle of such stacks' channels, HSE06 gave a value for 43, and was 0.13 eV off on average (7% of the gap). That missed our marks, but beat predicting no change between like cases. Against 24 measured levels of transition metals placed likewise, HSE06 was 0.18 eV off on average (13% of the gap). That passed our check. Against 9 measured levels in insulators, which are less surely assigned, HSE06 gave a value for 7, and was 0.54 eV off on average (8% of the insulator's calculated gap), mostly too low. That missed our marks, but beat predicting no change between like cases. Against 36 measured valence offsets at insulators, HSE06 was 0.73 eV off on average (36% of their size), mostly too low. That missed our marks, but beat predicting no change between like cases. HSE06's isotropic hyperfine couplings were a median of 22% from 9 measured ones. That missed our marks, but beat predicting no change between like cases."], "members": [{"member": "at a depth of 0.7 Å (O134, which was bonded to three Al)", "note": "At mid-gap HSE06 has the charge +2 when bare, and +1 with the passivant. With the passivant: In HSE06 the search found a lower electronic state for charge +3, whose energy is given without a relaxation of its own. With the passivant: In HSE06 these atoms have left their sites in the clean stack, by up to 3.3 Å: in charge +5, N271, Al179, O199 and O205; in charge +4, N271, Ga25 and Al179; in charge +3, +2 and +1, N271 and Al179. The energies and levels of such a charge include that rearrangement. With the passivant: In HSE06's charge +5, +4 and +3 the stack has rebonded well beyond the defect, and an atom over 5 Å away has moved by over 1 Å. Its energy and levels include that rearrangement. "}, {"member": "at a depth of 1.2 Å (O101, which was bonded to two Al and one Ga)", "note": "At mid-gap HSE06 has the charge +2 when bare, and +2 with the passivant. Bare: In HSE06's charge +2 and +1 the atoms that have moved or rebonded reach nearly or right across the cell, so that form may need its own periodic images. In HSE06's charge +5 the passivant has left the vacancy's neighbours, and bonds only to O216 and O240. That charge's energies and levels are those of the open vacancy with the passivant beside it. Bare: In r²SCAN charge +2 lies 0.56 eV lower, by its relaxation alone, once the defect has moved to a site nearby, which isn't counted here. Bare: In HSE06 these atoms have left their sites in the clean stack, by up to 1.6 Å: in charge +2, Ga11 and Al164; in charge +1, Al164. The energies and levels of such a charge include that rearrangement. With the passivant: In HSE06 these atoms have left their sites in the clean stack, by up to 1.8 Å: in charge +5 and +4, Ga11, Al163, Al164 and O216; in charge +3, Ga11. The energies and levels of such a charge include that rearrangement. With the passivant: In HSE06's charge +5 and +4 the stack has rebonded well beyond the defect, and an atom over 5 Å away has moved by over 1 Å. Its energy and levels include that rearrangement. With the passivant: In HSE06 the far atoms' potential fits the model of charge +5 poorly, so its correction is less sure."}, {"member": "at a depth of 5.2 Å (O79, which was bonded to four Al)", "note": "At mid-gap HSE06 has the charge +2 when bare, and +3 with the passivant. In HSE06's charge +5 the passivated vacancy has moved or spread, by the test that the bare one has. Such a charge's energies and levels include that rearrangement. Bare: In charge +1 the atoms ended in different forms in HSE06 and r²SCAN, so part of their difference is one of structure. With the passivant: In r²SCAN the search found a lower electronic state for charge +3, whose energy is given without a relaxation of its own. With the passivant: In HSE06 these atoms have left their sites in the clean stack, by up to 1.9 Å: in charge +5, N271, O217, O219 and O236; in charge +4, N271 and O219; in charge +3, O219 and O236; in charge +2, O236. The energies and levels of such a charge include that rearrangement. With the passivant: In charge +5 the atoms ended in different forms in HSE06 and r²SCAN, so part of their difference is one of structure. With the passivant: In HSE06's charge +5 the stack has rebonded well beyond the defect, and an atom over 5 Å away has moved by over 1 Å. Its energy and levels include that rearrangement. ", "HSE06": 2.67, "HISS": 2.81}]}, {"quantity": "the energy that passivation takes up, in eV, with atoms exchanged with their elements and the Fermi level at mid-gap in amorphous InGa₃Zn₂O₈", "methods_and_checks": ["Plane-wave PAW DFT, with waves that fade out about a cutoff of 510 eV and end at 561, the one k-point (¼, ¼, ¼) and 0.01 eV of Gaussian smearing. The meta-GGA r²SCAN and the screened hybrid HSE06 each relaxed all the atoms, at a fixed lattice. The learned potential PET-MAD proposed the forms. Each defect is in its lowest held charge, and a group such as OH is whole unless a note says otherwise. A layer's band edges are calculated apart, in the same functional on a k-mesh, and lined up by the potential at its inner atoms. They are the bulk material's, and lack a thin layer's confinement, though a monolayer's are those of the lone sheet. A crystal's have r²SCAN's shift from spin–orbit coupling, which nothing else has, and a glass's lie in the tails of its bands. Against 10 measured activation energies of H₂'s reaction with dangling bonds and of the H's loss, with zero-point terms, HSE06 was 0.35 eV off on average (16% of their size). That missed our marks, but beat predicting no change between like cases. The others' mean misses were: HISS 0.36 eV (17%), r²SCAN 0.39 eV (18%). At the Si and Ge of a channel, its barriers counted from H₂ in the gas were on average 0.33 eV too low (21%), and its energies to free an H atom 0.48 eV too high (18%). Some of the measured barriers count from H₂ dissolved in the oxide, which could move that first error by 0.1 eV (6%) either way. Those are all in Si, SiGe, SiC or SiO₂, and no other material's, passivant's or step's energy was checked. r²SCAN's anharmonic X–H stretches were on average 2.6% from 12 measured ones, some of them on free surfaces. That failed our check, as it did no better between like cases than predicting no change. Against 10 measured levels of dangling bonds at Si and SiC under SiO₂, HSE06 was 0.58 eV off on average (28% of the gap). That failed our check, as it did no better between like cases than predicting no change. On Si its +1/0 levels were on average 0.31 eV too low (28%), and its 0/−1 levels 0.13 eV too high (12%). On SiC those of a C adatom over a second-layer C, which may not be the measured centre, were 2.01 eV too high (62%). Against 46 measured levels of main-group defects in bulk crystals, placed in the middle of such stacks' channels, HSE06 gave a value for 43, and was 0.13 eV off on average (7% of the gap). That missed our marks, but beat predicting no change between like cases. Against 24 measured levels of transition metals placed likewise, HSE06 was 0.18 eV off on average (13% of the gap). That passed our check. Against 9 measured levels in insulators, which are less surely assigned, HSE06 gave a value for 7, and was 0.54 eV off on average (8% of the insulator's calculated gap), mostly too low. That missed our marks, but beat predicting no change between like cases. Against 36 measured valence offsets at insulators, HSE06 was 0.73 eV off on average (36% of their size), mostly too low. That missed our marks, but beat predicting no change between like cases. HSE06's isotropic hyperfine couplings were a median of 22% from 9 measured ones. That missed our marks, but beat predicting no change between like cases."], "members": [{"member": "at a depth of 0.7 Å (O134, which was bonded to three Al)", "note": "At mid-gap HSE06 has the charge +2 when bare, and +1 with the passivant. With the passivant: In HSE06 the search found a lower electronic state for charge +3, whose energy is given without a relaxation of its own. With the passivant: In HSE06 these atoms have left their sites in the clean stack, by up to 3.3 Å: in charge +5, N271, Al179, O199 and O205; in charge +4, N271, Ga25 and Al179; in charge +3, +2 and +1, N271 and Al179. The energies and levels of such a charge include that rearrangement. With the passivant: In HSE06's charge +5, +4 and +3 the stack has rebonded well beyond the defect, and an atom over 5 Å away has moved by over 1 Å. Its energy and levels include that rearrangement. "}, {"member": "at a depth of 1.2 Å (O101, which was bonded to two Al and one Ga)", "note": "At mid-gap HSE06 has the charge +2 when bare, and +2 with the passivant. Bare: In HSE06's charge +2 and +1 the atoms that have moved or rebonded reach nearly or right across the cell, so that form may need its own periodic images. In HSE06's charge +5 the passivant has left the vacancy's neighbours, and bonds only to O216 and O240. That charge's energies and levels are those of the open vacancy with the passivant beside it. Bare: In r²SCAN charge +2 lies 0.56 eV lower, by its relaxation alone, once the defect has moved to a site nearby, which isn't counted here. Bare: In HSE06 these atoms have left their sites in the clean stack, by up to 1.6 Å: in charge +2, Ga11 and Al164; in charge +1, Al164. The energies and levels of such a charge include that rearrangement. With the passivant: In HSE06 these atoms have left their sites in the clean stack, by up to 1.8 Å: in charge +5 and +4, Ga11, Al163, Al164 and O216; in charge +3, Ga11. The energies and levels of such a charge include that rearrangement. With the passivant: In HSE06's charge +5 and +4 the stack has rebonded well beyond the defect, and an atom over 5 Å away has moved by over 1 Å. Its energy and levels include that rearrangement. With the passivant: In HSE06 the far atoms' potential fits the model of charge +5 poorly, so its correction is less sure."}, {"member": "at a depth of 5.2 Å (O79, which was bonded to four Al)", "note": "At mid-gap HSE06 has the charge +2 when bare, and +3 with the passivant. In HSE06's charge +5 the passivated vacancy has moved or spread, by the test that the bare one has. Such a charge's energies and levels include that rearrangement. Bare: In charge +1 the atoms ended in different forms in HSE06 and r²SCAN, so part of their difference is one of structure. With the passivant: In r²SCAN the search found a lower electronic state for charge +3, whose energy is given without a relaxation of its own. With the passivant: In HSE06 these atoms have left their sites in the clean stack, by up to 1.9 Å: in charge +5, N271, O217, O219 and O236; in charge +4, N271 and O219; in charge +3, O219 and O236; in charge +2, O236. The energies and levels of such a charge include that rearrangement. With the passivant: In charge +5 the atoms ended in different forms in HSE06 and r²SCAN, so part of their difference is one of structure. With the passivant: In HSE06's charge +5 the stack has rebonded well beyond the defect, and an atom over 5 Å away has moved by over 1 Å. Its energy and levels include that rearrangement. ", "HSE06": 2.23, "HISS": 1.88, "r²SCAN": 2.15}]}, {"quantity": "the level +5/+4 with the passivant, in eV over the valence edge of amorphous InGa₃Zn₂O₈"}, {"quantity": "the level +4/+3 with the passivant, in eV over the valence edge of amorphous InGa₃Zn₂O₈"}, {"quantity": "the level +3/+2 with the passivant, in eV over the valence edge of amorphous InGa₃Zn₂O₈"}, {"quantity": "the level +2/+1 with the passivant, in eV over the valence edge of amorphous InGa₃Zn₂O₈"}, {"quantity": "the level +1/0 with the passivant, in eV over the valence edge of amorphous InGa₃Zn₂O₈"}, {"quantity": "the level 0/−1 with the passivant, in eV over the valence edge of amorphous InGa₃Zn₂O₈"}]}